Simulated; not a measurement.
{"property": "capture of carriers at a defect's level", "host": "monoclinic HfO₂", "formula": "HfO2", "space_group": "P2_1/c", "defect": "S on a site of O next to Sc on a site of Hf", "symbol": "S_O–Sc_Hf", "level": "(+2/+1)", "lies_on": "site 2 of O's 2 kinds (3 Hf at a mean 2.08 Å in the crystal)", "method": "Every value is calculated by DFT, and not measured, in our plane-wave PAW DFT code. Each is under its method's name: the screened hybrid HSE06; DD-r²SCAN, which is r²SCAN with a share of 1/ε∞ = 0.22 of unscreened exact exchange; the middle-range hybrid HISS; or plain r²SCAN, whose gap is too narrow. The cell has 144 sites, on r²SCAN's lattice, with one mean-value k-point and smooth cutoffs centred on 510 eV (HSE06 and HISS) and 540 eV (DD-r²SCAN and r²SCAN). Each charge's start came from a search of many sites, shapes and spins in r²SCAN and HSE06, on an earlier build. HSE06 relaxed those starts. To find two states that a downhill path joins, one charge's structure is then given the other charge and relaxed. Each method relaxed both states at those spins, and followed each along the line through the minima, with closed shells kept unpolarised. Lower electronic states were searched for at both minima's structures, and not at the other points. The points take a looser SCF tolerance than the default, which moved a test's energy by under 0.2 meV. Where the carrier leaves its orbital on the defect, the difference of the two curves is extended as a straight line. Levels have Kumagai and Oba's correction (Phys. Rev. B 89, 195205), and count from that method's own band edges. The ions beyond the cell are added, as a second vibration that a point charge displaces, to the relaxation energies, Huang–Rhys factors, light, barriers and cross-sections. Cross-sections follow Alkauskas, Yan and Van de Walle (Phys. Rev. B 90, 075202), on each method's anharmonic curves. All take HSE06's electron–phonon coupling with the bands within 26 meV of the edge, uncorrected for the cell's charge, and a point charge's Sommerfeld factor at HSE06's harmonic mean mass. That analysis is by our own code. There is no spin–orbit coupling, dispersion term, vibrational entropy or narrowing of the gap by vibrations.", "lab_check": {"result": "This kind missed most of the marks that were set before it was compared with measurements. Only its levels passed. The figures are HSE06's, mostly for Si, Ge and GaN, and no gate oxide or silicon nitride was checked.", "levels": "Passed in HSE06 and DD-r²SCAN, and missed in the other two. 55 of 57 were found, and missed by 0.13 eV on average (10% of the gap), and by up to 0.67. DD-r²SCAN's missed by 0.13, HISS's by 0.18 and r²SCAN's by 0.28. Differences within a host missed by 0.14 eV, which is 90% of their mean size, though those over 0.2 eV had the right sign in 93% of pairs. The only three in oxides (Ga₂O₃ and ZnO) were all about 0.4 eV too shallow (34 to 71% of their depth). HSE06's gaps of GaN and AlN are 8% too narrow, and the other hybrids' 5 to 16% too wide. Oxides' gaps may be further off.", "relaxation_energies": "Missed. 20 were too large by 0.17 eV on average (53% of the measured mean), as an offset and not a factor, and the other hybrids' were larger still. In GaN about 0.07 eV of that comes from how the measured ones are defined. Changes within a host were good to 28%, and those over 0.1 eV had the right sign in 96% of pairs. Ten phonon energies were 37% too low, largely as they leave out the ions beyond the cell.", "light": "Missed. All 16 energies were too low, by 0.45 eV on average (17%; DD-r²SCAN's missed by 12% and HISS's by 11%) and by up to 1.3 in ZnO, though changes over 0.2 eV within a host all had the right sign. Ten widths in GaN were within 11% on average, but their order was unreliable.", "cross_sections": "Missed badly. 30 of 44 got a value. The 16 that release under three times their relaxation energy were off by a median factor of 10, and by up to 10⁵. The other 14 were off by a median factor of about 6,000, and by up to 10¹⁰ or more, nearly all too low, as were all 7 at attractive centres.", "barriers": "Missed. The cross-sections' own had a value for only 11, which missed by 0.02 eV on average, or as much as their size. Of the 16 classical barriers on the curves, 8 were under 0.1 eV, and the rest were 0.12 to 2.3 eV. So a high barrier or a small cross-section here doesn't show that the real capture is slow."}, "known_error": "A random sample, of 69 levels of 25 defects, was repeated in HSE06 in a cell about twice as large, at one k-point. In gaps over 2 eV the levels moved by 0.3% of the gap on average, the relaxation energies by 1.5% of their mean and the barriers by 5% of theirs. In narrower gaps those were 1.3%, 7% and 27%, the last mostly in a few cases. Cross-sections typically moved under twofold, but at worst by over 10⁵ (in Ge). By the later, fuller set of those repeats, about one in nine distances between the minima, and one in seven Huang–Rhys factors, moved by 10% or more. Searching 26 crossings in all coordinates changed their barriers by about 20% of their mean, and lowered 5 by over 0.1 eV. In a small cell, VASP's HSE06 repeated 172 sums of the two relaxation energies to 0.3% of their mean in the wider gaps, and to 0.5% in the narrower. In one more it ended in another electronic state, and was 55% higher. A barrier that rests on an extended curve is rough. Searching 61 defects again, with three times the random moves, found a lower state at 7 of their 183 stable charges (4%).", "definitions": "Q is the mass-weighted distance along the straight line from the higher charge's minimum (x = 0) to the lower's (x = 1). A charge's relaxation energy is its energy at the other's structure above its own minimum. Its phonon energy is from the cell's curvature along Q about that minimum, and its Huang–Rhys factor counts the phonons in its relaxation. A barrier on the curves is the least classical energy at which the two states meet, with the carrier at its band's edge. Tunnelling or a crossing off the line can make a real activation energy far lower, and a repulsive centre's field adds to it. Marcus's is (released − λ)²/4λ, for the mean relaxation energy λ, where the two are within twofold. A capture is inverted if it releases more than the final charge's relaxation energy. Light's energies are vertical ones, between the level and that band's edge. They're given where they lie in the gap and both charges keep the carrier on the defect, and don't show that it glows. A width is at half height, for a Gaussian. It takes one vibration along the line for all those in the cell, and so is narrower than they would give wherever soft and stiff ones both take part. A cross-section is for direct capture by many phonons alone, into one final structure, and is the coefficient over √(3kT/m), with the density-of-states mass. It leaves out capture through excited or hydrogen-like states, other vibrations, Auger capture and light, so a real one can be far larger. The carrier is taken to be in its band, though many oxides trap holes by themselves. A host's atom between the sites, with an empty site beside it, has sometimes just swung aside by about 1 Å, with its bonds whole. A small v is a vacancy.", "notes_with_values_in_HSE06_unless_they_name_another_method": ["In this host HSE06 traps a hole with no defect, about 0.11 eV from its band's edge. So a defect binds one only by as much as its level is deeper than that.", "Some of these results are doubtful; see the notes after them."], "band_gap_eV": {"HSE06": 5.72, "DD-r²SCAN": 6.58, "HISS": 6.58, "r²SCAN": 4.59}, "level_above_valence_band_eV": {"HSE06": 1.19, "DD-r²SCAN": 1.6, "HISS": 1.62, "r²SCAN": 0.53}, "distance_between_the_minima_u½Å": {"HSE06": 3.29, "DD-r²SCAN": 3.35, "HISS": 3.36, "r²SCAN": 3.07}, "longest_move_of_an_atom_Å": {"HSE06": 0.29, "DD-r²SCAN": 0.29, "HISS": 0.3, "r²SCAN": 0.26}, "part_of_each_relaxation_energy_from_ions_beyond_the_cell_eV": 0.28, "states": [{"charge": 2, "net_spin_μB": 1, "structure_in_HSE06": "One S lies between the sites, with 2 O at 1.65 to 2.08 Å, 2 Hf at 2.51 to 2.62 Å and 1 Sc at 2.69 Å. One Sc lies 0.30 Å from a 7-fold site of Hf, with 6 O at 2.01 to 2.30 Å and 1 S at 2.69 Å. A 3-fold site of O is empty, 1.42 Å from the S and 2.32 Å from the Sc. Those two atoms are 2.69 Å apart.", "relaxation_is_a_rough_one_from_an_extended_curve_in": "r²SCAN", "relaxation_energy_eV": {"HSE06": 1.12, "DD-r²SCAN": 1.17, "HISS": 1.26, "r²SCAN": 0.94}, "phonon_energy_meV": {"HSE06": 27, "DD-r²SCAN": 27, "HISS": 28, "r²SCAN": 26}, "Huang_Rhys_factor": {"HSE06": 35.0, "DD-r²SCAN": 36.0, "HISS": 38.0, "r²SCAN": 29.0}}, {"charge": 1, "net_spin_μB": 0, "structure_in_HSE06": "One S lies between the sites, with 1 O at 1.68 Å, 1 Sc at 2.45 Å and 2 Hf at 2.51 to 2.61 Å. One Sc lies 0.31 Å from a 7-fold site of Hf, with 6 O at 2.01 to 2.28 Å and 1 S at 2.45 Å. Those two atoms are 2.45 Å apart.", "relaxation_energy_eV": {"HSE06": 1.4, "DD-r²SCAN": 1.48, "HISS": 1.57, "r²SCAN": 1.21}, "phonon_energy_meV": {"HSE06": 30, "DD-r²SCAN": 30, "HISS": 31, "r²SCAN": 29}, "Huang_Rhys_factor": {"HSE06": 41.0, "DD-r²SCAN": 43.0, "HISS": 45.0, "r²SCAN": 36.0}}], "electron_capture": {"reaction": "S_O–Sc_Hf(+2) + e⁻ → S_O–Sc_Hf(+1)", "centre": "attractive", "energy_released_eV": {"HSE06": 4.53, "DD-r²SCAN": 4.98, "HISS": 4.96, "r²SCAN": 4.06}, "barrier_on_the_curves_eV": {"DD-r²SCAN": "over 2.5"}, "Marcus's_barrier_eV": {"HSE06": 2.13, "DD-r²SCAN": "over 2.5", "HISS": 2.22, "r²SCAN": 2.07}, "emitted_light_eV": {"HSE06": 3.13, "DD-r²SCAN": 3.5, "HISS": 3.38, "r²SCAN": 2.84}, "its_width_at_0_K_eV": {"HSE06": 0.57, "DD-r²SCAN": 0.59, "HISS": 0.61, "r²SCAN": 0.54}, "absorbed_light_that_frees_the_carrier_eV": {"HSE06": 5.65, "DD-r²SCAN": 6.16, "HISS": 6.21}, "doubts_on_the_cross_section": "In HSE06 the capture releases over three times its relaxation energy, where one vibration gives far too little, and other routes usually take over. An attractive centre often captures much faster through its hydrogen-like states.", "direct_multiphonon_cross_section_at_300_K_cm²": {"HSE06": "under 1e-24", "DD-r²SCAN": "under 1e-24", "HISS": "under 1e-24", "r²SCAN": "under 1e-24"}, "in_HSE06": {"coupling_eV_per_u½Å": 0.02, "coupling_taken_at": "S_O–Sc_Hf(+1)", "Sommerfeld_factor_at_300_K": 21.0}}, "hole_capture": {"reaction": "S_O–Sc_Hf(+1) + h⁺ → S_O–Sc_Hf(+2)", "centre": "repulsive", "energy_released_eV": {"HSE06": 1.19, "DD-r²SCAN": 1.6, "HISS": 1.62, "r²SCAN": 0.53}, "barrier_rests_on_an_extended_curve_in": "HSE06 and r²SCAN", "barrier_on_the_curves_eV": {"HSE06": 0.0, "DD-r²SCAN": 0.05, "HISS": 0.04, "r²SCAN": 0.05}, "Marcus's_barrier_eV": {"HSE06": 0.0, "DD-r²SCAN": 0.01, "HISS": 0.01, "r²SCAN": 0.07}, "emitted_light_eV": {"HSE06": 0.07, "DD-r²SCAN": 0.42, "HISS": 0.36}, "absorbed_light_that_frees_the_carrier_eV": {"HSE06": 2.59, "DD-r²SCAN": 3.08, "HISS": 3.19, "r²SCAN": 1.74}, "doubts_on_the_cross_section": "The coupling along the line is very weak, as it is where symmetry forbids it, so other vibrations, or a band just past the edge, may carry the capture.", "direct_multiphonon_cross_section_at_300_K_cm²": {"HSE06": 7.1e-19, "DD-r²SCAN": 2e-19, "HISS": 3e-19, "r²SCAN": 8.9e-20}, "its_range_among_the_hybrids_in_decades": 0.6, "in_HSE06": {"coupling_eV_per_u½Å": 0.0034, "coupling_taken_at": "S_O–Sc_Hf(+2)", "Sommerfeld_factor_at_300_K": 0.0014, "coefficient_at_300_K_cm³_per_s": 4.7e-12, "cross_section_cm²": {"150 K": 1.1e-19, "450 K": 1.5e-18}, "its_activation_energy_near_300_K_eV": 0.06}}, "agreement_between_methods": {"the_level_lies": {"in the gap's lower half": "HSE06, DD-r²SCAN, HISS and r²SCAN"}, "the_lower_barrier_on_the_curves_is": {"the hole's": "HSE06, DD-r²SCAN, HISS and r²SCAN"}, "the_electron's_capture_is": {"inverted": "HSE06, DD-r²SCAN, HISS and r²SCAN"}, "the_hole's_capture_is": {"inverted": "HSE06, DD-r²SCAN and HISS", "not inverted": "r²SCAN"}, "range_of_λ_among_the_hybrids_as_percent_of_its_mean": 12}, "atoms_in_HSE06": {"orbital_that_takes_the_carrier": "By Löwdin's projections at x = 0.5 and one k-point, which can make like atoms differ, it has 42% on S1 (mostly p), 22% on O5 (mostly p), 10% on O1 (mostly p) and 5% on Sc1 (mostly d), and 2% on the half of the atoms that is furthest from the defect.", "bonds_and_near_distances_that_change_most_Å_from_+2_to_+1": ["S1–O5 2.08 → 2.58", "S1–Sc1 2.686 → 2.454", "Hf6–S1 3.451 → 3.670", "Hf4–S1 3.368 → 3.501", "Hf5–S1 3.395 → 3.302", "O5–Hf6 2.211 → 2.121", "Hf4–O5 2.158 → 2.071"], "columns": "atom | place at x = 0, in Å from the defect's middle | move to x = 1, in Å | moments at x = 0 and 1, in μB | Bader charges likewise", "nearest_atoms": ["S1 | 0.33 -0.97 0.62 | -0.06 0.22 -0.07 | 0.41 0.00 | 0.33 -0.10", "Sc1 | -0.82 1.38 0.04 | -0.01 0.00 -0.01 | 0.04 0.00 | 2.14 2.11", "O1 | 0.25 0.24 1.73 | -0.07 0.13 0.06 | 0.13 0.00 | -1.27 -1.26", "O2 | -1.40 2.66 -1.39 | 0.00 0.01 -0.01 | 0.00 0.00 | -1.39 -1.40", "O3 | -1.79 2.69 1.25 | -0.02 0.02 0.00 | 0.00 0.00 | -1.39 -1.40", "O4 | 1.06 2.13 0.29 | 0.01 0.04 0.00 | 0.01 0.00 | -1.36 -1.37", "O5 | 1.03 -2.91 0.30 | 0.15 -0.24 -0.06 | 0.24 0.00 | -1.19 -1.34", "O6 | -1.62 0.07 -1.55 | -0.08 0.01 -0.04 | 0.02 0.00 | -1.42 -1.42", "O7 | -2.26 0.00 1.10 | -0.06 0.01 -0.01 | 0.00 0.00 | -1.41 -1.40", "Hf1 | -0.30 -1.12 -2.66 | -0.02 0.02 0.01 | 0.01 0.00 | 2.75 2.74", "Hf2 | 2.55 -1.51 -0.42 | -0.08 -0.05 0.07 | 0.01 0.00 | 2.68 2.69", "O8 | 1.48 -2.04 -2.15 | -0.02 0.01 0.00 | 0.00 0.00 | -1.37 -1.37", "Hf3 | -1.24 -1.15 2.71 | 0.05 0.01 -0.04 | 0.01 0.00 | 2.75 2.74", "O9 | 0.55 -2.19 2.97 | 0.03 0.01 -0.02 | 0.03 0.00 | -1.34 -1.35", "Hf4 | -0.74 -4.12 0.05 | 0.09 0.02 0.00 | 0.01 0.00 | 2.77 2.77", "Hf5 | 1.89 1.60 2.19 | -0.01 0.01 0.00 | 0.01 0.00 | 2.76 2.76"]}, "curves_in_HSE06": {"columns": "x | Q in u½Å | the cell's energy in eV above its own minimum, of S_O–Sc_Hf(+2) | of S_O–Sc_Hf(+1). Brackets mark a point that the curve leaves out, as one charge's electrons are changing their state there or before it, and a dash one that wasn't obtained.", "points": ["-1.27 | -4.19 | 2.717 | 6.397", "-1.04 | -3.42 | 1.499 | 4.807", "-0.76 | -2.48 | 0.663 | 3.431", "-0.40 | -1.31 | 0.160 | 2.162", "0.00 | 0.00 | 0.000 | 1.115", "0.25 | 0.82 | 0.056 | 0.630", "0.50 | 1.65 | 0.218 | 0.281", "0.75 | 2.47 | 0.481 | 0.070", "1.00 | 3.29 | 0.835 | 0.000", "1.35 | 4.45 | (1.454) | 0.142", "1.73 | 5.68 | (1.994) | 0.605", "2.10 | 6.90 | – | 1.410", "2.48 | 8.15 | – | 2.617"]}, "host_crystal": {"primitive_cell_Å": ["5.1136 0.0000 -0.0068", "0.0000 5.1816 0.0000", "-0.8647 0.0000 5.2237"], "supercell_matrix": [[-1, 2, -1], [1, 2, 1], [2, -1, -1]], "nearest_image_Å": 12.4, "means_over_directions_in_r²SCAN": {"optical_permittivity": 4.55, "static_permittivity": 17.6, "mean_longitudinal_optical_phonon_meV": 83}, "masses_of_one_band_and_valley_in_HSE06": {"electron": {"density_of_states": 1.6, "harmonic_mean": 1.3}, "hole": {"density_of_states": 3.1, "harmonic_mean": 2.7}}}, "notes_on_the_results": {"notes_with_values_in_HSE06_unless_they_name_another_method": ["This S_O–Sc_Hf(+2) lies 0.09 eV above the lowest that was found at that charge, and so is metastable. The level between the two charges' lowest states is at 1.28 eV from the valence band's edge.", "In S_O–Sc_Hf(+2), S has left its site.", "S_O–Sc_Hf(+2) is never the lowest charge (a negative U), by at least 0.43 eV: +3 and +1 are equal at 1.71 eV from the valence band's edge.", "In S_O–Sc_Hf(+1), S has left its site."]}, "run_times": ["HSE06 relaxation and search for lower electronic states in our DFT code, 4 runs (144 atoms): 32 to 38 s each on one H100.", "HSE06 in our DFT code: both charges' relaxations, the points of both curves, and the searches for lower electronic states (144 atoms): 240 s on one H100.", "HSE06 relaxation of the perfect supercell, and band edges in the primitive cell, in our DFT code (144 atoms): 19 s on one H200.", "HSE06 electron–phonon couplings with the band edges in our DFT code (144 atoms): 160 s on one H100.", "DD-r²SCAN in our DFT code: both charges' relaxations, the points of both curves, and the searches for lower electronic states (144 atoms): 328 s on one H100.", "DD-r²SCAN relaxation of the perfect supercell, and band edges in the primitive cell, in our DFT code (144 atoms): 17 s on one H200.", "HISS in our DFT code: both charges' relaxations, the points of both curves, and the searches for lower electronic states (144 atoms): 328 s on one H100.", "HISS relaxation of the perfect supercell, and band edges in the primitive cell, in our DFT code (144 atoms): 49 s on one H200.", "r²SCAN in our DFT code: both charges' relaxations, the points of both curves, and the searches for lower electronic states (144 atoms): 1,149 s on 32 vCPUs (AMD EPYC 9755).", "r²SCAN relaxation of the perfect supercell, and band edges in the primitive cell, in our DFT code (144 atoms): 20 s on 32 vCPUs (AMD EPYC)."]}